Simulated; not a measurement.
{"reaction": "SiCl2(NMe2)2 → SiCl(NMe2)2 + Cl", "what": "Loss of Cl from dichlorobis(dimethylamino)silane as a radical, in the gas", "ligands": {"NMe2": "dimethylamido"}, "about": "Each species is calculated as one uncharged molecule in vacuum, in its lowest form found, whatever its form in a real solid, liquid or vapour. Molecules are chosen to fill series, and some have never been made.", "series": ["Loss of Cl from MCl2(NMe2)2 as a radical, in the gas", "Loss of X from Si(NMe2)2X2 as a radical, in the gas", "Loss of Cl from SiCl2Z2 as a radical, in the gas", "Loss of Cl from SiClₙ(NMe2)₄₋ₙ as a radical, in the gas"], "method": {"program": "The DFT code, in Gaussian basis sets, with all electrons and scalar relativity (X2C).", "structures": "Shapes, conformers and spins were searched with the learned potential OrbMol-v2. The lowest few of each spin were then relaxed in PBE0-D3(BJ), which also gave the harmonic vibrations. That used x2c-TZVPPall on C and H, and the energies' basis on other atoms.", "energies": "Single points on those structures, each with a search for lower electronic states, in x2c-TZVPPall (quadruple zeta from K on) with added diffuse functions, and with no counterpoise correction. Open shells are unrestricted, and so is a singlet where that lowers it. Each species has the spin that is lowest in ωB97M-V, which is the main method. ωB97M(2) is a double hybrid.", "CCSD(T)": "On restricted Hartree–Fock orbitals, in x2c-TZVPPall, plus MP2's change on going to x2c-QZVPPall with added diffuse functions. Hf to Hg instead have cc-pwCVTZ-PP and cc-pwCVQZ-PP, with core potentials. The valence is correlated, with any shells just under it, and the rest is frozen. It isn't extrapolated to a complete basis.", "thermal_terms": "An ideal gas at 1 bar, of rigid rotors with PBE0-D3(BJ)'s unscaled harmonic vibrations. The entropy of modes under about 100 cm⁻¹ is damped by Grimme's formula. Only one conformer counts, so entropies and free energies of floppy molecules are rough. All the methods share these terms, and the spin–orbit shift.", "charges_and_bond_orders": "Intrinsic charges and spin populations come from the DFT code's own form of intrinsic atomic orbitals, and bond orders are Wiberg–Mayer indices in similar orbitals.", "spin_orbit_coupling": "Only degenerate radicals' first-order lowering is counted, from their PBE0 orbitals, or for a free atom from the DFT code's built-in PBE atom."}, "check_against_measurements": "On 36 measured main-group bond enthalpies (nearly all to H, halogens or alkyls, and none of them to Ga or In), ωB97M-V is off by a mean of 10 kJ/mol (3.1%), and passes the marks that were set beforehand. Its changes between like molecules are 18% off, and 40 of the 40 clear ones have the right sign. The other methods' mean errors are PBE0-D3(BJ) 4.7% on 39, r²SCAN-D4 5.4% on 39, ωB97M(2) 3.3%, CCSD(T) 3.3% on 38. Cases that the two ωB97M functionals were probably fitted to don't count for those.", "check_of_the_search": "Of 139 random reactions that were searched again, with 2.5 times the effort and other random starts, 0 of 263 species and 2 of 32 saddles came out over 4 kJ/mol lower. The largest fall in a barrier was 41 kJ/mol (13%). The reaction enthalpies moved by a mean of 0.1 kJ/mol (0.04%). That leaves out 1 whose repeat hadn't ended.", "products_less_reactants": {"enthalpy_at_298_K_kJ_per_mol": {"ωB97M-V": 489.3, "PBE0-D3(BJ)": 468.1, "r²SCAN-D4": 464.3, "ωB97M(2)": 482.7, "CCSD(T)": 475.7}, "agreement": "The 5 values agree on its sign. They span 25 kJ/mol, or 5% of ωB97M-V's.", "its_parts_kJ_per_mol": {"ωB97M-V electronic energy": 497.5, "spin–orbit shift": -3.7, "PBE0-D3(BJ) zero-point energy": -7.3, "heating to 298 K": 2.7}, "PBE0-D3(BJ)_entropy_at_298_K_J_per_mol_K": 149, "ωB97M-V_Gibbs_energy_at_1_bar_kJ_per_mol": {"298 K": 445, "500 K": 414, "700 K": 383}, "D3(BJ)_dispersion's_part_of_PBE0's_value_kJ_per_mol": 10.2}, "the_broken_bond_in_PBE0-D3(BJ)": {"ligand": "Cl", "distances_Å": {"Si–Cl": 2.062}, "bond_order": 0.83, "relaxed_force_constant_N_per_m": 255, "ligand's_intrinsic_charge_e": -0.34, "ligand's_Bader_charge_e": -0.78, "electronic_energy_to_part_the_unrelaxed_fragments_kJ_per_mol": 480, "their_relaxation_afterwards_kJ_per_mol": {"the rest": -4, "the ligand": 0}}, "ceilings_on_the_rate": {"method": "A rough ceiling, as no path was searched: the equilibrium constant, times the rate at which the two products would rejoin if every collision of hard spheres 5 Å across did so, and at most kT/h. A barrier to rejoining, a change of spin or the need to line up makes the real rate lower, perhaps by powers of ten. It's the forward rate alone, in the high-pressure limit, so a small molecule at a reactor's pressure can be far slower, and a surface far faster. The rates aren't checked against measurements, and an error of 10 kJ/mol changes one 8-fold at 300 °C. The methods share their entropies, whose error can be tenfold too, and isn't in the spread.", "200 °C": {"log10_of_the_rate_per_s": {"ωB97M-V": -36.3, "PBE0-D3(BJ)": -34.0, "r²SCAN-D4": -33.6, "ωB97M(2)": -35.6, "CCSD(T)": -34.8}, "spread_across_methods_in_powers_of_ten": 2.8, "in_ωB97M-V": {"set_by": "the products' parting", "ΔH_kJ_per_mol": 490, "log10_of_the_prefactor_of_exp(−ΔH/RT)_per_s": 17.7}}, "300 °C": {"log10_of_the_rate_per_s": {"ωB97M-V": -26.9, "PBE0-D3(BJ)": -25.0, "r²SCAN-D4": -24.6, "ωB97M(2)": -26.3, "CCSD(T)": -25.7}, "spread_across_methods_in_powers_of_ten": 2.3, "in_ωB97M-V": {"set_by": "the products' parting", "ΔH_kJ_per_mol": 490, "log10_of_the_prefactor_of_exp(−ΔH/RT)_per_s": 17.7}}, "400 °C": {"log10_of_the_rate_per_s": {"ωB97M-V": -20.3, "PBE0-D3(BJ)": -18.7, "r²SCAN-D4": -18.4, "ωB97M(2)": -19.8, "CCSD(T)": -19.2}, "spread_across_methods_in_powers_of_ten": 1.9, "in_ωB97M-V": {"set_by": "the products' parting", "ΔH_kJ_per_mol": 490, "log10_of_the_prefactor_of_exp(−ΔH/RT)_per_s": 17.7}}}, "species": [{"species": "SiCl2(NMe2)2", "name": "dichlorobis(dimethylamino)silane", "formula": "C4H12Cl2N2Si", "spin": "singlet", "starts_relaxed": {"by the learned potential": 32, "by DFT, until clearly higher": 1}, "in_PBE0-D3(BJ)": {"bonds_to_the_centre": [{"ligand": "Cl", "count": 2, "distances_Å": {"Si–Cl": 2.062}, "bond_order": 0.83, "relaxed_force_constant_N_per_m": 255, "ligand's_intrinsic_charge_e": -0.34}, {"ligand": "NMe2", "count": 2, "distances_Å": {"Si–N": 1.693}, "bond_order": 0.88, "relaxed_force_constant_N_per_m": 456, "ligand's_intrinsic_charge_e": -0.32}], "angles_degrees": {"Cl–Si–Cl": [105], "Cl–Si–N": [107, 114], "N–Si–N": [110]}, "centre's_charge_e": {"intrinsic": 1.32, "Bader": 3.06}, "dipole_moment_D": 2.61, "highest_filled_level_eV": -6.85, "orbital_gap_eV": 6.56, "zero_point_energy_kJ_per_mol": 447.1, "entropy_at_298_K_J_per_mol_K": 466, "strongest_harmonic_infrared_bands_[cm⁻¹,km/mol]": [[578, 185], [1033, 311], [1339, 133], [3004, 306], [3050, 143]], "atoms_Å": "Si 0.000 0.000 0.000; Cl 1.172 0.250 -1.678; Cl -1.551 1.342 -0.212; C -1.932 -1.947 -0.477; N -0.682 -1.545 0.125; C 0.178 -2.666 0.443; H -2.561 -1.082 -0.678; H -2.477 -2.613 0.201; H -1.774 -2.486 -1.419; H -0.319 -3.334 1.155; H 1.108 -2.319 0.893; H 0.427 -3.251 -0.451; C 2.109 1.200 1.363; N 0.978 0.303 1.349; C 0.447 0.042 2.671; H 2.494 1.353 0.357; H 2.914 0.779 1.975; H 1.845 2.178 1.784; H 0.118 0.964 3.164; H 1.214 -0.422 3.302; H -0.403 -0.637 2.615"}}, {"species": "SiCl(NMe2)2", "name": "chlorobis(dimethylamido)silicon", "formula": "C4H12ClN2Si", "spin": "doublet", "⟨S²⟩_in_ωB97M-V": 0.752, "starts_relaxed": {"by the learned potential": 32, "by DFT, until clearly higher": 1}, "in_PBE0-D3(BJ)": {"bonds_to_the_centre": [{"ligand": "Cl", "count": 1, "distances_Å": {"Si–Cl": 2.098}, "bond_order": 0.85, "relaxed_force_constant_N_per_m": 211, "ligand's_intrinsic_charge_e": -0.36}, {"ligand": "NMe2", "count": 2, "distances_Å": {"Si–N": 1.708}, "bond_order": 0.92, "relaxed_force_constant_N_per_m": 424, "ligand's_intrinsic_charge_e": -0.32}], "angles_degrees": {"Cl–Si–N": [106, 113], "N–Si–N": [108]}, "centre's_charge_e": {"intrinsic": 0.96, "Bader": 2.26}, "centre's_intrinsic_spin_population": 0.7, "dipole_moment_D": 2.56, "highest_filled_level_eV": -5.42, "orbital_gap_eV": 3.48, "zero_point_energy_kJ_per_mol": 439.8, "entropy_at_298_K_J_per_mol_K": 450, "strongest_harmonic_infrared_bands_[cm⁻¹,km/mol]": [[1020, 290], [1324, 93], [2998, 246], [3004, 101], [3042, 145]], "atoms_Å": "Si 0.000 0.000 0.000; Cl -1.509 -0.992 -1.068; C -0.028 2.583 -1.016; N 0.668 1.329 -0.841; C 1.786 1.155 -1.738; H 0.642 3.429 -0.821; H -0.870 2.650 -0.327; H -0.415 2.689 -2.037; H 2.263 0.189 -1.566; H 2.537 1.937 -1.577; H 1.475 1.199 -2.790; C -1.860 -0.018 2.101; N -0.744 0.601 1.426; C -0.031 1.540 2.265; H -2.371 -0.716 1.440; H -2.580 0.746 2.412; H -1.540 -0.559 3.000; H -0.689 2.368 2.552; H 0.826 1.954 1.733; H 0.330 1.066 3.186"}}, {"species": "Cl", "name": "chlorine atom", "formula": "Cl", "smiles": "[Cl]", "spin": "doublet", "⟨S²⟩_in_ωB97M-V": 0.752}], "run_times": ["search over shapes, conformers and spins, with the learned potential OrbMol-v2, 2 runs (20 to 21 atoms): 118 to 152 s each on 4 vCPUs (AMD EPYC).", "PBE0-D3(BJ) relaxations and vibrations, in the DFT code, 2 runs (20 to 21 atoms): 193 to 212 s each on 8 vCPUs (AMD EPYC).", "single points in four functionals, with PBE0's charges and bond orders, in the DFT code, 2 runs (20 to 21 atoms): 95 to 167 s each on 8 vCPUs (AMD EPYC).", "PBE0-D3(BJ) relaxations and vibrations, in the DFT code (1 atoms): 5 s on 4 vCPUs (Intel Xeon).", "single points in four functionals, with PBE0's charges and bond orders, in the DFT code (1 atoms): 7 s on 4 vCPUs (Intel Xeon).", "CCSD(T) in a triple-zeta basis, and MP2 in a quadruple-zeta one, in the DFT code, 2 runs (20 to 21 atoms): 358 to 1,267 s each on 32 vCPUs (AMD EPYC).", "CCSD(T) in a triple-zeta basis, and MP2 in a quadruple-zeta one, in the DFT code, in which at least one calculation stopped for want of memory (20 atoms): 164 s on 16 vCPUs (AMD EPYC).", "CCSD(T) in a triple-zeta basis, and MP2 in a quadruple-zeta one, in the DFT code (1 atoms): 4 s on 4 vCPUs (AMD EPYC).", "PBE0-D3(BJ) single points of the two unrelaxed fragments, in the DFT code (20 atoms): 8 s on 8 vCPUs (AMD EPYC)."]}